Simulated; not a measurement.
{"formula": "HfTa5C4", "space_group": "C2/m", "property": "plasma frequency and Fermi velocity", "method": {"name": "r²SCAN", "program": "The DFT code and BoltzTraP2 26.3.1", "known_error": "In our tests on 28 metals, its plasma frequencies missed the measured ones by 13% in the median and were mostly too high, most of all in the magnets Fe and FeSn, at 1.7 and 2.6 times the measured."}, "notes": ["BoltzTraP2 interpolated the bands from 1171 irreducible k-points. The sums over the Fermi surface are at 300 K, without spin–orbit coupling. The plasma frequency is Drude's, unscreened. All electrons are taken to have one mean free path λ, which isn't calculated. Correlations that make electrons heavier are left out."], "values": {"plasma_frequency_eV": 3.16, "rms_fermi_velocity_1e5_m_per_s": 4.31, "resistivity_times_mean_free_path_1e-16_ohm_m2": 23.0, "lowest_plasma_frequency_eV": 2.23, "highest_plasma_frequency_eV": 3.73, "resistivity_times_mean_free_path_along_best_axis_1e-16_ohm_m2": 16.8, "resistivity_times_mean_free_path_along_worst_axis_1e-16_ohm_m2": 39.4}, "structure": {"cell": {"a": 13.739, "b": 3.132, "c": 6.286, "beta": 103.97}, "sites": [["Hf", "2a", 0, 0, 0], ["Ta", "2c", 0, 0, 0.5], ["Ta", "4i", 0.332, 0, 0.672], ["Ta", "4i", 0.3347, 0, 0.1577], ["C", "4i", 0.169, 0, 0.086], ["C", "4i", 0.496, 0, 0.7401]], "relaxed_in": "r²SCAN", "starting_structure": "a calculated one from the Alexandria database"}, "ground_state": {"method": "r²SCAN", "program": "dft", "energy_above_hull_meV_per_atom": 107, "magnetic_order": "none"}, "notes_on_the_results": {"notes": ["The plasma frequency is 3.73 eV along b, 3.34 at 4° from c and 2.23 at 4° from the normal to the bc plane, with a root mean square of 3.16. On their own k-mesh, these sums have 0.27 states per eV and atom at the Fermi level.", "The resistivity times λ is 16.8 × 10⁻¹⁶ Ω m² along b, 22.0 at 5° from c and 39.4 at 5° from the normal to the bc plane, with a harmonic mean of 23.0."]}, "run_times": {"this_property": ["r²SCAN single point with band energies, 5 runs (10 atoms, 405 k-points): from 10 s (bands at 168 k-points) to 25 s (bands at 1,171 k-points) on 16 vCPUs (AMD EPYC), summing to 80 s.", "BoltzTraP2, band interpolation and Boltzmann transport, 3 runs (10 atoms, 4 bands): from 3 s (168 irreducible k-points) to 8 s (1,171 irreducible k-points) on 4 vCPUs (AMD EPYC), summing to 15 s.", "Together these used 22 vCPU-minutes."]}}